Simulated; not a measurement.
{"formula": "Mg3Ti2O7", "space_group": "Cmc2_1", "property": "relaxed structure and formation energy", "method": {"name": "r²SCAN", "program": "dft", "known_error": "On oxides and halides in our tests, it missed measured formation enthalpies by 0.07 eV per atom and volumes by 1% on average. Its competing phases and elements may have used any of our builds. Put on one zero, their energies agreed within 0.13 meV per atom in nine of ten, but about one magnetic run in fifty ended in another state."}, "notes": ["A learned potential took the relaxation's first steps, and DFT finished it. No distortion of lower symmetry was looked for, except any that an order of spins or orbitals brings, so the crystal may be unstable against one.", "The hull is built from a list of measured and predicted phases of these elements, in the same method. Most of those were relaxed by a learned potential and then loosely by DFT, which in a few left the potential's cell as it was.", "In our tests the cohesive energies of 22 transition metals missed by 0.4 eV per atom on average, and a compound carries its elements' errors in proportion.", "A label such as Mg1 counts that element's sites, in the structure's order.", "The formation energy is relative to hcp Mg, ω-Ti (lower in r²SCAN than its usual form) and O₂ molecules.", "Our list of phases has no other structure of this formula, so none was compared.", "The relaxed crystal is itself among the listed phases, one from the Materials Project.", "In a wide-gap oxide of Ti, V, Nb, Ta, Mo or W, the gap in r²SCAN is typically 0 to 15% below the measured edge of absorption, by our tests."], "values": {"formation_energy_eV_per_atom": -3.125, "energy_above_hull_meV_per_atom": 72, "cohesive_energy_eV_per_atom": 5.99, "band_gap_eV": 3.35, "gap_is_direct": true, "least_direct_gap_eV": 3.35, "density_g_per_cm3": 3.85, "volume_Å3_per_atom": 10.07, "magnetic_order": "none", "dimensions_of_bonding": 3, "is_polar": true, "nearest_neighbours_Å": {"Ti–O": 1.89, "Mg–O": 2.0}, "neighbours": {"Mg1": "8 O (4 at 2.02 to 2.16 and 4 at 2.65 to 2.69 Å)", "Mg2": "6 O at 2.00 to 2.32 Å [MgO₆ octahedron, uneven bonds, angles 73 to 111°]", "Ti": "6 O at 1.89 to 2.05 Å [TiO₆ octahedron, angles 84 to 99°]", "O1": "2 Ti at 2.00 Å and 2 Mg at 2.02 and 2.16 Å", "O2": "2 Ti at 1.91 and 2.05 Å and 3 Mg (1 at 2.05, 1 at 2.27 and 1 at 2.69 Å)", "O3": "2 Ti at 1.89 and 2.04 Å and 3 Mg (1 at 2.06, 1 at 2.32 and 1 at 2.65 Å)", "O4": "1 Ti at 1.90 Å and 3 Mg (1 at 2.00, 1 at 2.03 and 1 at 2.09 Å)"}, "shortest_distances_of_other_pairs_Å": {"Mg–Ti": 2.82, "Mg–Mg": 3.23, "Ti–Ti": 3.64}, "lowest_mixture_of_other_formulas": [{"formula": "MgTiO3", "space_group": "R-3", "share_of_atoms": 0.833, "formation_energy_eV_per_atom": -3.241, "structure_is_from": "the Materials Project"}, {"formula": "MgO", "space_group": "Fm-3m", "share_of_atoms": 0.167, "formation_energy_eV_per_atom": -2.973, "structure_is_from": "the Materials Project"}], "energy_above_that_mixture_meV_per_atom": 72}, "structure": {"cell": {"a": 17.729, "b": 5.131, "c": 5.316}, "sites": [["Mg", "4a", 0, 0.2411, 0], ["Mg", "8b", 0.1945, 0.2566, 0.1171], ["Ti", "8b", 0.1061, 0.2579, 0.5587], ["O", "4a", 0, 0.1358, 0.6073], ["O", "8b", 0.0798, 0.422, 0.2179], ["O", "8b", 0.1324, 0.0626, 0.8476], ["O", "8b", 0.2062, 0.3721, 0.4913]], "relaxed_in": "r²SCAN", "before_relaxation": {"source": "a calculated one from the Alexandria database", "space_group": "Cmc2_1", "cell": {"a": 17.905, "b": 5.192, "c": 5.368}, "sites": [["Mg", "4a", 0, 0.2387, 0], ["Mg", "8b", 0.1943, 0.2576, 0.1142], ["Ti", "8b", 0.1061, 0.2591, 0.5591], ["O", "4a", 0, 0.1373, 0.6056], ["O", "8b", 0.08, 0.4218, 0.2143], ["O", "8b", 0.1321, 0.0632, 0.8451], ["O", "8b", 0.2063, 0.3708, 0.4891]]}}, "notes_on_the_results": {"notes": ["Through its 8 O, Mg1 shares faces with 2 Ti, edges with 4 Mg and 4 Ti, and corners with 6 Mg and 2 Ti. Through its 6 O, Mg2 shares a face with 1 Ti, edges with 1 Mg and 2 Ti, and corners with 10 Mg (Mg–O–Mg 107 to 148°) and 2 Ti. Through its 6 O, Ti shares faces with 2 Mg, edges with 4 Mg, and corners with 3 Mg and 5 Ti (Ti–O–Ti 134 to 145°).", "No moments survive from a start with parallel spins.", "The band gap is direct, at Γ. The conduction bands are as low at a point near k = (0, 0.13, 0), to within 0.01 eV. Here k is in the reciprocal axes of the conventional cell."]}, "run_times": {"relaxation_and_ground_state": ["The learned potential PET-MAD, first guess at the structure, which DFT may not use (24 atoms): 22 s on 4 vCPUs (AMD EPYC).", "r²SCAN single point (24 atoms, 36 k-points, spin-polarised): 15 s on 4 vCPUs (AMD EPYC).", "r²SCAN single point (24 atoms, 200 k-points): 11 s on 16 vCPUs (AMD EPYC).", "r²SCAN relaxation (24 atoms, 36 k-points, 6 steps): 11 s on 16 vCPUs (Intel Xeon).", "r²SCAN single point with band energies (24 atoms, 36 k-points, bands at 72 k-points): 12 s on 16 vCPUs (AMD EPYC).", "r²SCAN single point with band energies, 3 runs (24 atoms, 36 k-points): from 12 s (bands at 11 k-points) to 13 s (bands at 7 k-points) on 4 vCPUs (AMD EPYC), summing to 38 s.", "Together these used 14 vCPU-minutes."]}}